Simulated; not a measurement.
{"formula": "BaCaAu2", "space_group": "P6_3/mmc", "property": "optical response and colour of a metal", "method": {"name": "r²SCAN", "program": "dft", "known_error": "In our tests on 21 metals, its reflectance near 633 nm missed the measured one by 4 percentage points in the median, but by 19 to 28 in copper, TiN and AuAl₂, and in an earlier test by 38 in VN."}, "notes": ["The spectrum is that of independent particles, without local fields or spin–orbit coupling. The free electrons' damping isn't calculated, but taken as 0.1 eV. The transitions between bands are smeared by 0.1 eV, and their lifetimes, which would smooth peaks and dips, are left out.", "A reflectance is a flat surface's at normal incidence, and the colour is that of its mirror reflection in daylight. They and ε are means over polarisations. The film is free-standing and has that mean ε, and the sunlight is AM1.5G. The sphere is far smaller than the wavelength, and a value for a range is a mean over photon energy.", "r²SCAN puts the filled d bands of Au too high, so any transitions from them begin too low, in a true metal by some tenths of an eV.", "The lowest plasmon is taken as the first energy at which ε₁ rises through zero with an ε₂ under 2, or under 5 if that zero is sharp. The strongest peak of energy loss can lie far higher."], "values": {"unscreened_plasma_energy_of_free_electrons_eV": 3.31, "least_unscreened_plasma_energy_over_polarisations_eV": 2.84, "polarisation_of_plasmon_and_onset": "across c", "lowest_plasmon_eV": 6.96, "interband_onset_eV": null, "reflectance_percent": {"450 nm": 37, "550 nm": 46, "633 nm": 59, "650 nm": 62}, "permittivity_at_633_nm": {"ε1": -5.7, "ε2": 7.9}, "interband_ε2": {"0.5 eV": 43, "0.75 eV": 32, "1 eV": 27, "1.25 eV": 18, "1.5 eV": 21, "2 eV": 7.4, "3 eV": 6.0, "5 eV": 3.8}, "plasmonic_quality_−ε1/ε2_at_633_nm": 0.73, "colour_CIELAB": {"L*": 74, "a*": 4, "b*": 12, "C*": 12}, "sunlight_absorbed_by_an_opaque_piece_percent": 44, "daylight_through_a_10_nm_film_percent": 49, "width_of_hyperbolic_range_eV": 0.0, "absorption_of_a_small_sphere_in_water_um2_per_um3": {"400 to 700 nm": 34, "700 to 1350 nm": 6.5}, "mean_interband_ε2_from_800_to_2500_nm": 27}, "structure": {"cell": {"a": 5.04, "c": 10.969}, "sites": [["Ba", "2c", "1/3", "2/3", 0.25], ["Ca", "2a", 0, 0, 0], ["Au", "4f", "1/3", "2/3", 0.5643]], "relaxed_in": "r²SCAN", "starting_structure": "a calculated one from the Alexandria database"}, "ground_state": {"method": "r²SCAN", "program": "dft", "energy_above_hull_meV_per_atom": 77, "magnetic_order": "none"}, "notes_on_the_results": {"notes": ["The free electrons' plasma energy is 3.31 eV (3.5 across c and 2.8 along c). The plasmon is given for light polarised across c, where the crystal conducts best. That polarisation's ε₁ first rises through zero at 3.17 eV, but with an ε₂ of 4.9 that is too damped to count as a plasmon. With such a loss a zero counts only if its width is under a fifth of its energy, and this one's width is 2.34 eV. The lowest zero that is sharp, or has little loss, is the plasmon at 6.96 eV. By axis, the lowest plasmons are: 6.96 eV (a zero at 3.17 eV is too damped) across c and 6.33 eV (a zero at 0.55 eV is too damped) along c.", "Up to 8 eV, the mean ε₂ of the transitions between bands has local peaks of 6.2 at 4.4 eV and 4.9 at 5.4 eV. For light polarised across c, the ε₂ of the transitions between bands is already over 1 at 0.3 eV, the lowest energy that is looked at, so no onset is given. A clear window, in which it stays under 1 just above the plasmon, is looked for only where the plasmon lies under 5 eV.", "Between 0.5 and 5 eV, a small sphere of it in water absorbs with its most prominent peak at 4.72 eV, where its cross-section for each volume is 87 μm² per μm³ and ε is −1.3 + 4.7i for the polarisation that absorbs most. The sphere's plasmon needs ε₁ near −3.5 and a small ε₂.", "From 0.56 eV to 1.54 eV, ε₁ is negative for one polarisation and positive for another, and that is the widest of several such stretches. But to count as hyperbolic it has to be larger in size than ε₂ in both, and no such range is 0.05 eV wide. Within that stretch it comes nearest at 1.32 eV, where ε is −11 + 16i across c and 12 + 22i along c."]}, "run_times": {"this_property": ["r²SCAN single point with independent-particle optics (8 atoms, 324 k-points, 146 bands, k·p interpolation between the k-points): 1.9 min on 4 vCPUs (Intel Xeon)."]}}